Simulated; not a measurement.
{"formula": "KBeAs", "space_group": "Pnma", "property": "electric field gradients and quadrupole couplings", "method": {"name": "r²SCAN", "program": "dft", "known_error": "In our tests on 74 crystals, 83 quadrupole couplings of various elements lay typically 10% from the measured ones, and within 25% four times in five, though small ones can be far off."}, "notes": ["The gradients are for atoms at rest. Vzz is the tensor's principal value of largest size. A coupling is the size of eQVzz/h, for the isotope's tabulated quadrupole moment Q (Stone, IAEA, INDC(NDS)-0833, 2021).", "The remaining notes are on the crystal's structure and ground state.", "The gap in r²SCAN is typically 20 to 30% too narrow, by our tests."], "structure": {"cell": {"a": 6.147, "b": 3.826, "c": 12.464}, "sites": [["K", "4c", 0.0986, 0.25, 0.1592], ["Be", "4c", 0.0657, 0.25, 0.4662], ["As", "4c", 0.3511, 0.25, 0.8885]], "relaxed_in": "r²SCAN", "starting_structure": "a calculated one from the Open Quantum Materials Database"}, "values": {"sites": {"K": {"Vzz_1e21_V_per_m2": 0.76, "asymmetry": 0.78, "isotope": "39K", "quadrupole_coupling_size_MHz": 1.11, "highest_NQR_line_MHz": 0.61}, "Be": {"Vzz_1e21_V_per_m2": 0.84, "asymmetry": 0.22, "isotope": "9Be", "quadrupole_coupling_size_MHz": 1.07, "highest_NQR_line_MHz": 0.541}, "As": {"Vzz_1e21_V_per_m2": 3.75, "asymmetry": 0.64, "Vzz_axis": "at 90° to its shortest bond (to Be)", "isotope": "75As", "quadrupole_coupling_size_MHz": 28.2, "highest_NQR_line_MHz": 15.1}}}, "ground_state": {"method": "r²SCAN", "program": "dft", "energy_above_hull_meV_per_atom": 0, "magnetic_order": "none"}, "notes_on_the_results": {"notes": ["By Löwdin's projections, As's p orbital along the axis of Vzz holds 1.44 electrons, and the two across it 1.29 each on average. These counts move charge from anions to cations, so they compare only between sites with like neighbours, and to about 0.03 electron. In our tests an imbalance of under 0.2 electron followed the gradient poorly."]}, "run_times": {"this_property": ["r²SCAN single point with electric field gradients (12 atoms, 150 k-points): 22 s on 4 vCPUs (Intel Xeon).", "r²SCAN single point (12 atoms, 150 k-points): 29 s on 4 vCPUs (Intel Xeon).", "Together these used 3.4 vCPU-minutes."]}}